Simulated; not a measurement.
{"what": "Decomposition of ScCl3 in the gas", "formula": "ScCl3", "about": "The first step by which one uncharged molecule falls into two, in the gas, which competes with atomic layer deposition. Routes of several steps, chains of radicals, reactions between molecules and those on surfaces weren't searched, and any of them can be far faster. The molecule is a precursor, a co-reactant or a possible by-product of a cycle that deposits a conductor, and may never have been made. Formulas show which atoms are joined, and no multiple bonds.", "method": {"program": "The DFT code, in Gaussian basis sets, with all electrons and scalar relativity (X2C), but for the values that are marked as in plane waves.", "search": "The learned potential OrbMol-v2 searched each species' shapes, conformers and spins. It also ranked the breaking of every bond outside a ring, and the usual eliminations, in which an atom or group moves through a ring of up to six to another that then leaves. It sought the saddles of up to six with low products. DFT followed the loss of each ligand from a metal, and what the potential found likeliest of the rest. Retro-ene steps, those that break two bonds of a ring, and most within one alkyl group weren't searched.", "structures": "The lowest few forms of each low spin, and the saddles, were relaxed in PBE0-D3(BJ), which also gave the harmonic vibrations. That used x2c-TZVPPall on C and H, and the energies' basis on other atoms.", "energies": "Single points on those structures, each with a search for lower electronic states, in x2c-TZVPPall (quadruple zeta from K on) with added diffuse functions, and with no counterpoise correction. Open shells are unrestricted, and so is a singlet where that lowers it. Each species has the spin that is lowest in ωB97M-V, which is the main method, and a saddle has the molecule's. ωB97M(2) is a double hybrid, which can fail badly for a partly filled d shell.", "CCSD(T)": "On restricted Hartree–Fock orbitals, in x2c-TZVPPall, plus MP2's change on going to x2c-QZVPPall with added diffuse functions. Hf to Hg instead have cc-pwCVTZ-PP and cc-pwCVQZ-PP, with core potentials. The valence is correlated, with any shells just under it. It isn't extrapolated to a complete basis.", "plane_waves": "Four functionals that are used on metals' surfaces are shown for comparison, and enter no rate. They are PAW single points on the same structures and spins, with 10 Å or more between periodic images, and cutoffs centred on 510 or 570 eV. RPBE has no dispersion, and optB88-vdW is close kin to rev-vdW-DF2, so their agreement shows little.", "thermal_terms": "An ideal gas of rigid rotors with unscaled harmonic vibrations, in one conformer. The entropy of modes under about 100 cm⁻¹ is damped by Grimme's formula. All the methods share these terms, and the spin–orbit shift.", "charges_and_bond_orders": "Intrinsic charges come from the DFT code's own form of intrinsic atomic orbitals, and bond orders are Wiberg–Mayer indices in similar orbitals.", "rates": "A channel with a saddle has transition-state theory's rate, with no tunnelling. One without is a rough ceiling, as no path was calculated: the equilibrium constant, times the rate at which its products would rejoin at every collision of hard spheres 5 Å across. That ceiling and kT/h cap every channel. A barrier to rejoining, a change of spin or the need to line up can make the real rate lower by powers of ten. Each is then slowed to 100 Pa of N2 by Lindemann and Hinshelwood's formula, with strong collisions and harmonic states. They're forward rates alone, and an error of 10 kJ/mol changes one 8-fold at 300 °C. The shared entropies' error can be tenfold too, and isn't in the spread."}, "check_against_measurements": "On 30 measured transition metals' bond enthalpies (nearly all to F, Cl or methyl, and none of them to Zr or Hf), ωB97M-V is off by a mean of 18 kJ/mol (4.8%), and passes the marks that were set beforehand. On 19 measured enthalpies of splitting dimers (halides of Li, Na, K, Al, Ga, In, Sn and Fe, and Al2Me6), ωB97M-V is off by a mean of 5 kJ/mol (3.1%), and passes the marks that were set beforehand. Its cases on iron's chlorides hadn't all given a value. Those had too few cases like this molecule's fastest channel to check it. Against 5 measured rates of silanes' and aluminium alkyls' eliminations at high pressure, the rates were off by a mean factor of 18.1 in ωB97M-V, 19.8 in PBE0-D3(BJ) and 86.0 in r²SCAN-D4. As free-energy barriers, in ωB97M-V, 8 differences between them of over 0.2 eV (0.68 on average) were 29% off, and 100% had the right sign. So ωB97M-V missed our pass mark (tenfold, with differences under 50% off and 85% right in sign). No transition metal's rate was checked, nor the slowing at low pressure.", "searched": {"starts_of_the_molecule": 20, "channels_ranked_by_the_learned_potential": 2, "saddles_sought": 0, "saddles_that_it_found": 0}, "doubts": ["Some of these results are doubtful; see the notes after them."], "channels": [{"reaction": "ScCl3 → ScCl2 + Cl", "how": "a ligand leaves the metal", "products_less_the_molecule": {"enthalpy_at_298_K_kJ_per_mol": {"ωB97M-V": 490.5, "PBE0-D3(BJ)": 492.3, "r²SCAN-D4": 503.3, "ωB97M(2)": 494.6, "CCSD(T)": 499.2}, "agreement": "They agree on its sign, and span 13 kJ/mol, or 3% of ωB97M-V's.", "the_same_in_plane_waves": {"rev-vdW-DF2": 494.5, "r²SCAN+rVV10": 502.3, "optB88-vdW": 492.0, "RPBE": 478.1}, "spin–orbit_shift_within_those_kJ_per_mol (only degenerate radicals' and atoms' first-order lowering)": -3.7, "PBE0-D3(BJ)_entropy_at_298_K_and_1_bar_J_per_mol_K": 135}, "ceiling_on_the_forward_rate_at_300_°C": {"log10_per_s_in_100_Pa_of_N2": {"ωB97M-V": -30.4, "PBE0-D3(BJ)": -30.6, "r²SCAN-D4": -31.6, "ωB97M(2)": -30.8, "CCSD(T)": -31.2}, "in_ωB97M-V": {"at_high_pressure": {"log10_per_s": -27.7, "Arrhenius_energy_kJ_per_mol": 491, "log10_of_the_prefactor_per_s": 17.0}, "log10_of_the_share_of_10_Pa_of_this_reactant_that_this_step_alone_would_split_at_equilibrium": -16.7}}}], "oligomers": {"Sc2Cl6 → 2 ScCl3": {"enthalpy_at_298_K_kJ_per_mol": {"ωB97M-V": 196.9, "PBE0-D3(BJ)": 197.0, "r²SCAN-D4": 195.7, "ωB97M(2)": 207.8, "CCSD(T)": 214.5}, "agreement": "They agree on its sign, and span 19 kJ/mol, or 10% of ωB97M-V's.", "the_same_in_plane_waves": {"rev-vdW-DF2": 187.7, "r²SCAN+rVV10": 201.0, "optB88-vdW": 193.1, "RPBE": 145.7}, "PBE0-D3(BJ)_entropy_at_298_K_and_1_bar_J_per_mol_K": 172}, "log10_of_the_share_of_formula_units_that_are_single_in_10_Pa": {"100 °C": {"ωB97M-V": -7.5, "PBE0-D3(BJ)": -7.5, "r²SCAN-D4": -7.5, "ωB97M(2)": -8.3, "CCSD(T)": -8.8}, "200 °C": {"ωB97M-V": -4.6, "PBE0-D3(BJ)": -4.6, "r²SCAN-D4": -4.5, "ωB97M(2)": -5.2, "CCSD(T)": -5.5}, "300 °C": {"ωB97M-V": -2.6, "PBE0-D3(BJ)": -2.6, "r²SCAN-D4": -2.6, "ωB97M(2)": -3.1, "CCSD(T)": -3.4}, "400 °C": {"ωB97M-V": -1.3, "PBE0-D3(BJ)": -1.3, "r²SCAN-D4": -1.2, "ωB97M(2)": -1.7, "CCSD(T)": -2.0}}}, "these_channels_together": {"conditions": "10 Pa of the vapour in 100 Pa of N2. In ωB97M-V at 300 °C the fastest is ScCl3 → ScCl2 + Cl, which has only a ceiling. The vapour is then mostly oligomers, whose own channels weren't calculated, so this is only the route through the few single molecules, and not the vapour's rate.", "fastest_of_them_at_300_°C": "the same in every method", "log10_of_the_ceiling_on_the_forward_rate_by_way_of_single_molecules_per_s": {"100 °C": {"ωB97M-V": -61.2, "PBE0-D3(BJ)": -61.5, "r²SCAN-D4": -62.9, "ωB97M(2)": -62.5, "CCSD(T)": -63.6}, "200 °C": {"ωB97M-V": -44.1, "PBE0-D3(BJ)": -44.3, "r²SCAN-D4": -45.4, "ωB97M(2)": -45.2, "CCSD(T)": -46.0}, "300 °C": {"ωB97M-V": -33.1, "PBE0-D3(BJ)": -33.3, "r²SCAN-D4": -34.2, "ωB97M(2)": -33.9, "CCSD(T)": -34.7}, "400 °C": {"ωB97M-V": -25.4, "PBE0-D3(BJ)": -25.5, "r²SCAN-D4": -26.3, "ωB97M(2)": -26.1, "CCSD(T)": -26.7}}, "spread_across_methods_in_powers_of_ten": {"100 °C": 2.4, "200 °C": 1.9, "300 °C": 1.6, "400 °C": 1.3}, "°C_at_which_the_ceiling_on_the_forward_rate_by_way_of_single_molecules_reaches_0.01_per_s": {"ωB97M-V": "over 800", "PBE0-D3(BJ)": "over 800", "r²SCAN-D4": "over 800", "ωB97M(2)": "over 800", "CCSD(T)": "over 800"}, "°C_at_which_ScCl3 → ScCl2 + Cl_alone_would_split_1%_of_10_Pa_of_its_reactant_at_equilibrium": {"ωB97M-V": "over 800", "PBE0-D3(BJ)": "over 800", "r²SCAN-D4": "over 800", "ωB97M(2)": "over 800", "CCSD(T)": "over 800"}}, "species": [{"species": "ScCl3", "spin_in_ωB97M-V": "singlet", "in_PBE0-D3(BJ)": {"ligands": [{"ligand": "Cl", "count": 3, "distances_Å": {"Sc–Cl": [2.269]}, "summed_bond_order": 0.94, "intrinsic_charge_e": -0.44}], "centre's_charge_e": {"intrinsic": 1.32, "Bader": 2.01}, "dipole_moment_D": 0.01, "highest_filled_level_eV": -9.26, "orbital_gap_eV": 6.06, "zero_point_energy_kJ_per_mol": 9.4, "entropy_at_298_K_J_per_mol_K": 330, "atoms_Å": "Sc 0.000 0.000 0.000; Cl 1.763 0.846 -1.151; Cl 0.160 -2.041 0.977; Cl -1.923 1.191 0.173"}}, {"species": "Sc2Cl6", "spin_in_ωB97M-V": "singlet", "in_PBE0-D3(BJ)": {"ligands": [{"ligand": "Cl", "count": 4, "distances_Å": {"Sc–Cl": [2.258]}, "summed_bond_order": 0.99, "intrinsic_charge_e": -0.41}, {"ligand": "Cl, bridging", "count": 2, "distances_Å": {"Sc–Cl": [2.464, 2.465]}, "summed_bond_order": 1.04, "intrinsic_charge_e": -0.4}], "distances_from_the_first_centre_to_the_others_Å": [3.546], "first_centre's_charge_e": {"intrinsic": 1.21, "Bader": 1.99}, "atoms_Å": "Sc 0.000 0.000 0.000; Cl -1.935 -0.870 0.773; Cl 1.089 -1.171 -1.595; Cl -0.227 2.381 -0.593; Sc 1.274 3.069 1.238; Cl 3.208 3.944 0.467; Cl 0.184 4.240 2.834; Cl 1.503 0.687 1.830"}}, {"species": "ScCl2", "spin_in_ωB97M-V": "doublet", "spins_relaxed_in_DFT": ["doublet"], "in_PBE0-D3(BJ)": {"ligands": [{"ligand": "Cl", "count": 2, "distances_Å": {"Sc–Cl": [2.284]}, "summed_bond_order": 0.89, "intrinsic_charge_e": -0.49}], "centre's_charge_e": {"intrinsic": 0.98, "Bader": 1.46}, "atoms_Å": "Sc 0.000 0.000 0.000; Cl 1.629 1.298 0.937; Cl -1.442 0.213 -1.758"}}, {"species": "Cl", "spin_in_ωB97M-V": "doublet"}], "relaxed_again_in_plane_waves": {"method": "From the same search, relaxed in rev-vdW-DF2 with the spin held, and with vibrations by finite differences. Its entropy is harmonic, at 1 bar, with softer modes raised to 50 cm⁻¹.", "species": [{"species": "ScCl3", "in_rev-vdW-DF2": {"spin": "singlet", "entropy_at_298_K_J_per_mol_K": 340, "wavenumbers_cm⁻¹_(imaginary_as_negative)": "50 91 91 337 466 466"}}, {"species": "Sc2Cl6", "in_rev-vdW-DF2": {"spin": "singlet", "entropy_at_298_K_J_per_mol_K": 514, "wavenumbers_cm⁻¹_(imaginary_as_negative)": "16 41 62 62 70 75 86 92 106 148 246 271 282 326 405 432 460 466"}}]}, "notes_on_the_results": {"doubts": ["These are the rates of the route through single ScCl3 alone, and neither the vapour's rate nor a ceiling on it: at 300 °C it's mostly oligomers, which may decompose far faster by themselves.", "The splitting of Sc2Cl6 isn't counted as decomposition. In ωB97M-V, under 0.1% of the formula units in 10 Pa are single ScCl3 at 100 °C, and 5.1% at 400 °C. The total lacks their reactions with each other, and the oligomers' own channels."]}, "run_times": ["search over shapes, conformers and spins, with the learned potential OrbMol-v2, 3 runs (3 to 8 atoms): 10 to 47 s each on 4 vCPUs (AMD EPYC).", "rev-vdW-DF2 relaxations and vibrations in plane waves, in the DFT code, 2 runs (4 to 8 atoms): 312 to 1,173 s each on 8 vCPUs (AMD EPYC).", "single points in four functionals in plane waves, in the DFT code, 6 runs (1 to 8 atoms): 63 to 276 s each on 8 vCPUs (AMD EPYC).", "PBE0-D3(BJ) relaxations and vibrations, in the DFT code, 3 runs (1 to 4 atoms): 5 to 204 s each on 4 vCPUs (AMD EPYC).", "single points in four functionals, with PBE0's charges and bond orders, in the DFT code, 3 runs (1 to 4 atoms): 4 to 82 s each on 4 vCPUs (AMD EPYC).", "survey of the ways to fall apart, with the learned potential OrbMol-v2 (4 atoms): 21 s on 4 vCPUs (AMD EPYC).", "CCSD(T) in a triple-zeta basis, and MP2 in a quadruple-zeta one, in the DFT code (4 atoms): 13 s on 8 vCPUs (AMD EPYC).", "PBE0-D3(BJ) relaxations and vibrations, in the DFT code (8 atoms): 461 s on 8 vCPUs (AMD EPYC).", "single points in four functionals, with PBE0's charges and bond orders, in the DFT code (8 atoms): 92 s on 8 vCPUs (AMD EPYC).", "CCSD(T) in a triple-zeta basis, and MP2 in a quadruple-zeta one, in the DFT code (8 atoms): 207 s on 16 vCPUs (AMD EPYC).", "CCSD(T) in a triple-zeta basis, and MP2 in a quadruple-zeta one, in the DFT code, 2 runs (1 to 3 atoms): 3 to 59 s each on 4 vCPUs (AMD EPYC)."]}